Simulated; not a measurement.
{"formula": "POF", "space_group": "Pna2_1", "property": "electric field gradients and quadrupole couplings", "method": {"name": "r²SCAN+rVV10", "program": "dft", "known_error": "In our tests on 74 crystals, 83 quadrupole couplings of various elements lay typically 10% from the measured ones, and within 25% four times in five, though small ones can be far off."}, "notes": ["The gradients are for atoms at rest. Vzz is the tensor's principal value of largest size. A coupling is the size of eQVzz/h, for the isotope's tabulated quadrupole moment Q (Stone, IAEA, INDC(NDS)-0833, 2021).", "The remaining notes are on the crystal's structure and ground state.", "The gap in r²SCAN+rVV10 is typically 20 to 30% too narrow, by our tests."], "caution": "The crystal's structure or ground state is in some doubt; see the notes after the results.", "values": {"sites": {"P": {"Vzz_1e21_V_per_m2": -16.2, "asymmetry": 0.11}, "O": {"Vzz_1e21_V_per_m2": 12.1, "asymmetry": 0.36, "Vzz_axis": "at 27° to its shortest bond (to P)", "isotope": "17O", "quadrupole_coupling_size_MHz": 7.49, "highest_NQR_line_MHz": 2.19}, "F": {"Vzz_1e21_V_per_m2": 16.4, "asymmetry": 0.11}}}, "structure": {"cell": {"a": 4.985, "b": 8.974, "c": 4.238}, "sites": [["P", "4a", 0.2049, 0.0238, 0], ["O", "4a", 0.0604, 0.9326, 0.2807], ["F", "4a", 0.222, 0.1824, 0.1634]], "relaxed_in": "r²SCAN+rVV10", "starting_structure": "a calculated one from the Alexandria database"}, "ground_state": {"method": "r²SCAN+rVV10", "program": "dft", "energy_above_hull_meV_per_atom": 136, "magnetic_order": "none"}, "notes_on_the_results": {"notes": ["By Löwdin's projections, O's p orbital along the axis of Vzz holds 1.44 electrons, and the two across it 1.79 each on average. These counts move charge from anions to cations, so they compare only between sites with like neighbours, and to about 0.03 electron. In our tests such counts followed large changes of a gradient, but not always those of about 10%.", "The remaining notes are on the crystal's structure and ground state.", "The crystal's relaxation moved far from the starting structure."]}, "run_times": {"this_property": ["r²SCAN+rVV10 single point with electric field gradients (12 atoms, 210 k-points): 21 s on 4 vCPUs (AMD EPYC).", "r²SCAN+rVV10 single point (12 atoms, 210 k-points): 24 s on 4 vCPUs (AMD EPYC).", "Together these used 3.0 vCPU-minutes."]}}